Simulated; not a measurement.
{"formula": "Sc9Sn3N2", "space_group": "P-3m1", "property": "electric field gradients and quadrupole couplings", "method": {"name": "r²SCAN", "program": "dft", "known_error": "In our tests on 74 crystals, none a known magnet or with a U, 83 quadrupole couplings lay typically 10% from the measured ones, but small ones can be far off, and in four salts with nearly degenerate d orbitals Fe's Mössbauer splittings were mostly 1.6 to 3 times too large."}, "notes": ["The gradients are for atoms at rest. Vzz is the tensor's principal value of largest size. A coupling is the size of eQVzz/h, for the isotope's tabulated quadrupole moment Q (Stone, IAEA, INDC(NDS)-0833, 2021). A site's number counts its element's sites in the structure's order.", "Spin–orbit coupling is left out, which can move the gradients at and beside Sn. In our tests it moved some heavy elements' by next to nothing, and Bi's in Bi₂Se₃ by over half.", "The gradients are those of the magnetic state, whose order, uneven filling of the orbitals or slight distortion can give a site a gradient or an asymmetry that the structure's symmetry forbids. Where it makes a site's atoms differ, the largest is given. An NQR line leaves out the hyperfine field of that order, which would split it."], "caution": "Some of these results are doubtful; see the notes after them.", "values": {"sites": {"Sc1": {"Vzz_1e21_V_per_m2": -7.99, "asymmetry": 0.02, "Vzz_axis": "towards a neighbouring N", "isotope": "45Sc", "quadrupole_coupling_size_MHz": 42.5, "highest_NQR_line_MHz": 9.11}, "Sc2": {"Vzz_1e21_V_per_m2": -6.05, "asymmetry": 0.02, "Vzz_axis": "towards a neighbouring N", "isotope": "45Sc", "quadrupole_coupling_size_MHz": 32.2, "highest_NQR_line_MHz": 6.9}, "Sn1": {"Vzz_1e21_V_per_m2": 0.64, "asymmetry": 0.0}, "Sn2": {"Vzz_1e21_V_per_m2": -0.37, "asymmetry": 0.0}, "N": {"Vzz_1e21_V_per_m2": -0.03}}}, "structure": {"cell": {"a": 6.325, "c": 7.749}, "sites": [["Sc", "3e", 0.5, 0, 0], ["Sc", "6i", 0.1679, 0.8321, 0.3299], ["Sn", "1a", 0, 0, 0], ["Sn", "2d", "1/3", "2/3", 0.6636], ["N", "2d", "1/3", "2/3", 0.1621]], "relaxed_in": "r²SCAN", "starting_structure": "a calculated one from the Alexandria database"}, "ground_state": {"method": "r²SCAN", "program": "dft", "energy_above_hull_meV_per_atom": 17, "magnetic_order": "ferromagnetic", "kind_of_order_is_decided_in_this_method": false}, "notes_on_the_results": {"notes": ["At Sn1, Sn2 and N, a coarser mesh of k-points may change the gradient by up to a quarter, or by 0.04 × 10²¹ V/m² where it is small.", "At N the asymmetry comes out as 0.00, and 14N's coupling and highest NQR line as 0.014 and 0.011 MHz. Only Vzz is given as a value, and it shows only that the gradient is near zero, since in a metal so small a one may be mostly the k-mesh's noise.", "The remaining notes are on the crystal's structure and ground state.", "The magnetic order is undecided, since the lowest states are too close to rank with confidence. DFT often gives a metal weak moments that the real one lacks, so this one's may not be real."]}, "run_times": {"this_property": ["r²SCAN single point with electric field gradients, 2 runs (14 atoms, spin-polarised): 29 s (448 k-points) and 43 s (900 k-points) on 16 vCPUs (AMD EPYC)."]}}